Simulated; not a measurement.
{"formula": "Y4Fe3IrSi4", "space_group": "P-4m2", "property": "orbital make-up of the electronic states", "method": {"name": "r²SCAN, with Löwdin's projections of the states", "program": "our DFT code", "known_error": "In our tests on 61 crystals, our DFT code and VASP agreed within 0.05 eV on a centre and 1 point on a share nine times in ten, but another choice of orbitals often changes a share by 10 to 60% of itself, and typically moves a centre by 0.1 eV, or by 0.3 for an early metal's d and 0.7 for a metal's p."}, "notes": ["Our DFT code projects the states on free atoms' orbitals, made orthogonal by Löwdin's method, and our own script averages over energy, so counts and shares are approximate.", "A shell's centre is the mean energy of the middle 80% of its filled states, over all its element's atoms, and its marks are the means around their 10% and 90% points. Its count includes its share of the bonds, so a formally empty shell has one too.", "Energies are from the Fermi level, and states are counted down to −12 eV, or −17 for Y 4d and Si 3p. A shell may have gaps between its marks, so its centre is a mean and needn't be a level. Weight in a distant band can pull a mark far out, and the centre too.", "Densities of states are of both spins, and are converged to about 5%, except beside narrow peaks and in dips. Those at the Fermi level are averaged over about 0.1 eV, so beside a steep edge they take in its tail.", "The rest of the states lies in shells that aren't named, such as most elements' outer s, or in no orbital, as between the atoms. Most metals' empty p shells aren't projected on, so their neighbours' counts and shares take in part of that weight.", "The d shell of Y is wide enough to take in part of the neighbours' states, so its weight in the filled states and at the Fermi level can be too high.", "These states are calculated without spin–orbit coupling, which would split Ir 5d.", "The remaining notes are on the crystal's structure and ground state.", "r²SCAN puts the magnetic metals Cr, Fe and Co too low in energy beside many of their compounds, so one that has been made can seem unstable, most of all where that element is among its competing phases.", "r²SCAN can give a metal moments that are too large, or that the real one lacks, and can choose the wrong order."], "caution": "The crystal's structure or ground state is in some doubt; see the notes after the results.", "values": {"filled_shells": {"Y 4d": {"electrons_per_atom": 2.2, "centre_eV": -2.24, "lower_mark_eV": -6.8, "upper_mark_eV": -0.3}, "Fe 3d": {"electrons_per_atom": 6.9, "centre_eV": -2.22, "lower_mark_eV": -4.3, "upper_mark_eV": -0.6}, "Ir 5d": {"electrons_per_atom": 8.1, "centre_eV": -3.72, "lower_mark_eV": -5.9, "upper_mark_eV": -1.4}, "Si 3p": {"electrons_per_atom": 3.1, "centre_eV": -3.26, "lower_mark_eV": -5.3, "upper_mark_eV": -1.2}}, "states_at_the_fermi_level_per_eV_per_atom": 0.57, "mean_states_per_eV_per_atom_in_ranges_from_the_fermi_level": {"−1.5 to 0 eV": 0.84, "−0.3 to 0 eV": 0.47, "0 to 0.3 eV": 0.79, "0 to 1.5 eV": 0.68}, "shares_at_the_fermi_level_percent": {"Y 4d": 43, "Fe 3d": 34, "Si 3p": 10, "Ir 5d": 2, "the rest": 12}, "states_at_the_fermi_level_per_eV_per_atom_of_its_element": {"Y 4d": 0.73, "Fe 3d": 0.78, "Ir 5d": 0.13, "Si 3p": 0.17}}, "structure": {"cell": {"a": 4.041, "c": 13.435}, "sites": [["Y", "2g", 0, 0.5, 0.164], ["Y", "2g", 0, 0.5, 0.6613], ["Fe", "1a", 0, 0, 0], ["Fe", "1b", 0.5, 0.5, 0], ["Fe", "1c", 0.5, 0.5, 0.5], ["Ir", "1d", 0, 0, 0.5], ["Si", "2g", 0, 0.5, 0.4056], ["Si", "2g", 0, 0.5, 0.9007]], "relaxed_in": "r²SCAN", "starting_structure": "a calculated one, made by putting other elements into a structure from the Materials Project or the Crystallography Open Database and relaxing it with the learned potential PET-OMat"}, "ground_state": {"method": "r²SCAN", "program": "our DFT code", "energy_above_hull_meV_per_atom": 69, "magnetic_order": "ferrimagnetic"}, "notes_on_the_results": {"notes": ["Within 1.5 eV of the Fermi level the density of states, per eV and atom and averaged over about 0.1 eV, is highest (1.32) at −1.05 eV. It stays above half of that from −1.38 to −0.33 eV. Within 1.5 eV of the Fermi level it is lowest (0.40) at −0.15 eV.", "The remaining notes are on the crystal's structure and ground state.", "In its magnetic order, a distortion strains the crystal by up to 0.5%, which is averaged out in the structure that is given."]}, "run_times": {"this_property": ["Our DFT code, r²SCAN single point with density of states (24 atoms, 7×7×7 k-mesh, 12×12×12 k-mesh for the density of states, spin-polarised): 18 min on 32 vCPUs (AMD EPYC).", "Our DFT code, r²SCAN single point with density of states (24 atoms, 10×10×10 k-mesh, 12×12×12 k-mesh for the density of states, spin-polarised): 37 min on 16 vCPUs (AMD EPYC).", "Together these used 19 vCPU-hours."]}}